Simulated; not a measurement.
{"formula": "NaLiTl2F8", "space_group": "P2/m", "property": "electric field gradients and quadrupole couplings", "method": {"name": "r²SCAN", "program": "dft", "known_error": "In our tests on 74 crystals, 83 quadrupole couplings of various elements lay typically 10% from the measured ones, and within 25% four times in five, though small ones can be far off."}, "notes": ["The gradients are for atoms at rest. Vzz is the tensor's principal value of largest size. A coupling is the size of eQVzz/h, for the isotope's tabulated quadrupole moment Q (Stone, IAEA, INDC(NDS)-0833, 2021). A site's number counts its element's sites in the structure's order.", "Spin–orbit coupling is left out, which can move the gradients at and beside Tl. In our tests it moved some heavy elements' by next to nothing, and Bi's in Bi₂Se₃ by over half.", "We haven't compared a gradient at Tl with measurement, so the known error doesn't cover it.", "The remaining notes are on the crystal's structure and ground state.", "The gap of a halide in r²SCAN is typically 25 to 35% too narrow, by our tests."], "caution": "Some of these results are doubtful; see the notes after them.", "structure": {"cell": {"a": 5.367, "b": 3.754, "c": 7.457, "beta": 94.67}, "sites": [["Na", "1a", 0, 0, 0], ["Li", "1c", 0, 0, 0.5], ["Tl", "2n", 0.4629, 0.5, 0.7449], ["F", "2m", 0.2013, 0, 0.7239], ["F", "2m", 0.3172, 0, 0.2366], ["F", "2n", 0.253, 0.5, 0.4751], ["F", "2n", 0.26, 0.5, 0.9892]], "relaxed_in": "r²SCAN", "starting_structure": "a calculated one from the Alexandria database"}, "values": {"sites": {"Na": {"Vzz_1e21_V_per_m2": 0.25, "asymmetry": 0.43, "Vzz_axis": "at 78° to its shortest bond (to F)", "isotope": "23Na", "quadrupole_coupling_size_MHz": 0.629, "highest_NQR_line_MHz": 0.324}, "Li": {"Vzz_1e21_V_per_m2": -0.2, "asymmetry": 0.29, "isotope": "7Li", "quadrupole_coupling_size_MHz": 0.194, "highest_NQR_line_MHz": 0.098}, "Tl": {"Vzz_1e21_V_per_m2": 4.95, "asymmetry": 0.29}, "F1": {"Vzz_1e21_V_per_m2": -5.57, "asymmetry": 0.96}, "F2": {"Vzz_1e21_V_per_m2": 8.92, "asymmetry": 0.87}, "F3": {"Vzz_1e21_V_per_m2": -7.15, "asymmetry": 0.94}, "F4": {"Vzz_1e21_V_per_m2": 8.58, "asymmetry": 0.65}}}, "ground_state": {"method": "r²SCAN", "program": "dft", "energy_above_hull_meV_per_atom": 34, "magnetic_order": "none"}, "notes_on_the_results": {"notes": ["Where the asymmetry is near 1, Vzz's sign and axis say little."]}, "run_times": {"this_property": ["r²SCAN single point with electric field gradients (12 atoms, 252 k-points): 25 s on 4 vCPUs (Intel Xeon)."]}}